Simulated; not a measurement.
{"formula": "Ag4V2O7", "space_group": "Pbca", "property": "relaxed structure and ground state", "method": {"name": "LDA", "program": "dft", "in_general": "The crystal is relaxed with density functional theory in a plane-wave PAW code, using LDA, the local density approximation, with spin. DFT starts from a learned potential's guess (PET-MAD or PET-OMat) where that lies near the starting structure, and from the starting structure too where the guess goes far. A few collinear magnetic orders are tried wherever a moment survives, and the relaxation keeps the starting symmetry unless such an order lowers it. All this is at 0 K, for perfectly ordered crystals, without zero-point energy, spin–orbit coupling, a Hubbard U or long-range dispersion forces.", "caveats": ["Its PAW files were made for PBE, and in tests two programs' LDA formation energies typically differed by 0.01 eV per atom, and by 0.02 in oxides."]}, "values": {"volume_Å3_per_atom": 12.73, "density_g_per_cm3": 6.48, "formation_energy_eV_per_atom": -1.463, "band_gap_eV": 0.87, "least_direct_gap_eV": 0.87, "magnetic_order": "none"}, "structure": {"cell": {"a": 11.072, "b": 12.906, "c": 18.531}, "sites": [["Ag", "8c", -0.013, 0.1697, 0.0938], ["Ag", "8c", 0.027, 0.6022, 0.9242], ["Ag", "8c", -0.0239, 0.1153, 0.4193], ["Ag", "8c", -0.0146, 0.1432, 0.9098], ["Ag", "8c", 0.199, 0.0746, 0.6718], ["Ag", "8c", 0.2724, 0.0804, 0.3401], ["Ag", "8c", 0.214, 0.1512, 0.8351], ["Ag", "8c", 0.2284, 0.187, 0.164], ["V", "8c", 0.0272, 0.734, 0.7483], ["V", "8c", 0.0424, 0.0227, 0.2419], ["V", "8c", 0.2268, 0.0724, 1.0028], ["V", "8c", 0.269, 0.6751, 0.4995], ["O", "8c", -0.019, 0.0858, 0.708], ["O", "8c", 0.018, 0.63, 0.2138], ["O", "8c", 0.0285, 0.5113, 0.3385], ["O", "8c", 0.1135, 0.736, 0.3222], ["O", "8c", 0.1164, 0.6898, 0.6794], ["O", "8c", 0.1862, 0.715, -0.0011], ["O", "8c", 0.0885, 0.128, 0.0038], ["O", "8c", 0.129, 0.2208, 0.747], ["O", "8c", 0.2024, 0.5633, 0.0865], ["O", "8c", 0.1521, 0.1692, 0.4202], ["O", "8c", 0.1773, 0.5656, 0.5055], ["O", "8c", 0.1951, 0.0403, 0.2308], ["O", "8c", 0.1443, 0.1749, 0.5763], ["O", "8c", 0.2096, 0.5554, 0.9169]], "relaxed_in": "LDA", "starting_structure": "a measured one from the Crystallography Open Database", "before_relaxation": {"space_group": "Pbca", "cell": {"a": 10.89, "b": 13.925, "c": 18.82}, "sites": [["Ag", "8c", 0.0009, 0.1409, 0.0898], ["Ag", "8c", 0.0018, 0.6235, 0.9165], ["Ag", "8c", 0.0091, 0.1146, 0.4176], ["Ag", "8c", 0.009, 0.1303, 0.9141], ["Ag", "8c", 0.2228, 0.1011, 0.6733], ["Ag", "8c", 0.2485, 0.1221, 0.3294], ["Ag", "8c", 0.2493, 0.1295, 0.8355], ["Ag", "8c", 0.2488, 0.1576, 0.161], ["V", "8c", 0.0142, 0.7493, 0.743], ["V", "8c", 0.0174, 0.0166, 0.2421], ["V", "8c", 0.2451, 0.0032, 0.9981], ["V", "8c", 0.2446, 0.7291, 0.5012], ["O", "8c", 0.01, 0.0818, 0.7089], ["O", "8c", 0.032, 0.622, 0.2105], ["O", "8c", 0.065, 0.5067, 0.3347], ["O", "8c", 0.085, 0.74, 0.324], ["O", "8c", 0.095, 0.6945, 0.6786], ["O", "8c", 0.127, 0.6926, 0.0009], ["O", "8c", 0.132, 0.0846, 0.0049], ["O", "8c", 0.144, 0.2381, 0.7584], ["O", "8c", 0.159, 0.5031, 0.0694], ["O", "8c", 0.168, 0.232, 0.4251], ["O", "8c", 0.168, 0.6114, 0.5003], ["O", "8c", 0.172, 0.0289, 0.2271], ["O", "8c", 0.172, 0.2333, 0.5783], ["O", "8c", 0.179, 0.5078, 0.9175]]}}, "measured": ["The calculation began from the structure of COD 1007100 (Masse et al., Acta Crystallographica C (39,1983-), 1983)."], "notes_on_the_results": {"notes": ["Relaxed Ag₄V₂O₇: space group Pbca, 208 atoms in the primitive cell, 12.73 Å³ per atom, 6.48 g/cm³", "Neighbours: Ag1 has 6 O (2 at 2.08 to 2.10 and 4 at 2.41 to 2.97 Å, the nearest two 171° apart) and 3 Ag (1 at 2.91, 1 at 2.97 and 1 at 2.98 Å) [2 more O at 3.54 to 3.60 Å]. Ag2 has 5 O (2 at 2.11 to 2.12 and 3 at 2.46 to 2.97 Å, the nearest two 170° apart) and 4 Ag at 2.86 to 3.09 Å [1 more O at 3.32 Å]. Ag3 has 4 O (2 at 2.07 to 2.09 and 2 at 2.48 to 2.68 Å, the nearest two 177° apart) and 3 Ag (1 at 2.86, 1 at 2.91 and 1 at 3.12 Å) [AgO₄, with angles of 63 to 177°]. Ag4 has 4 O (2 at 2.09, 1 at 2.44 and 1 at 2.59 Å, the nearest two 169° apart) and 2 Ag at 2.89 and 3.12 Å [AgO₄, with angles of 81 to 169°; 2 more O at 3.05 to 3.13 Å]. Ag5 has 6 O at 2.18 to 2.53 Å and 3 Ag (1 at 3.09, 1 at 3.10 and 1 at 3.19 Å). Ag6 has 5 O at 2.26 to 2.40 Å and 2 Ag at 2.91 and 2.99 Å [AgO₅ square pyramid]. Ag7 has 6 O (2 at 2.09 to 2.13, 1 at 2.41 and 3 at 2.89 to 3.18 Å, the nearest two 170° apart) and 3 Ag (1 at 2.89, 1 at 2.99 and 1 at 3.19 Å) [2 more O at 3.29 to 3.33 Å]. Ag8 has 5 O at 2.23 to 2.59 Å and 1 Ag at 2.98 Å [1 more O at 3.05 Å]. V1 and V3 have 5 O at 1.69 to 2.08 Å [distorted VO₅ trigonal bipyramid]. V2 and V4 have 4 O at 1.69 to 1.74 Å [VO₄ tetrahedron, angles 106 to 115°]. O1 has 2 V at 1.70 and 2.08 Å (123° apart) and 2 Ag at 2.46 and 2.51 Å. O2 has 2 V at 1.74 and 1.87 Å (127° apart) and 1 Ag at 2.48 Å. O3 has 1 V at 1.69 Å and 4 Ag (3 at 2.38 to 2.44 and 1 at 2.94 Å). O4 and O5 have 1 V at 1.71 Å and 3 Ag (1 at 2.09 to 2.10 and 2 at 2.36 to 2.53 Å). O6 has 2 V at 1.69 and 2.08 Å (119° apart) and 3 Ag (1 at 2.67, 1 at 2.68 and 1 at 2.97 Å). O7 has 1 V at 1.69 Å and 2 Ag at 2.08 and 2.09 Å. O8, O9, O12 and O14 have 1 V at 1.72 to 1.75 Å and 3 Ag at 2.09 to 2.47 Å. O10 has 1 V at 1.71 Å and 3 Ag (1 at 2.07, 1 at 2.30 and 1 at 2.89 Å). O11 has 2 V at 1.74 and 1.86 Å (127° apart) and 2 Ag at 2.59 and 2.92 Å. O13 has 1 V at 1.72 Å and 4 Ag (2 at 2.12 to 2.28 and 2 at 2.59 to 2.68 Å). The shortest Ag–V distance is 3.11 Å and V–V 3.23 Å.", "DFT ends in this structure both from the starting structure and from a learned potential's guess.", "Formation energy: −1.463 eV per atom, from fcc Ag (space group Fm-3m), bcc V (space group Im-3m) and O₂ molecules.", "Magnetism: no moments. No lower state came from starting with parallel or opposed spins.", "Band gap (LDA): 0.87 eV, direct, at Γ."]}, "run_times": {"this_calculation": ["The learned potential PET-OMat, first guess at the structure, which DFT may not use (208 atoms): 1.9 min on 4 vCPUs (AMD EPYC).", "LDA single point, 9 runs (208 atoms): from 76 s (8 k-points, light settings) to 9.1 min (8 k-points, spin-polarised, light settings) on 16 vCPUs, summing to 35 min.", "LDA relaxation, 5 runs (208 atoms): from 1.8 min (8 k-points, 2 steps) to 8.2 min (4 k-points, 24 steps) on 16 vCPUs, summing to 24 min.", "LDA single point with band energies, 2 runs (208 atoms, 12 k-points): 4.3 min (bands at 4 k-points) and 8.0 min (bands at 28 k-points) on 16 vCPUs (Intel Xeon).", "Together these used 19 vCPU-hours."]}}